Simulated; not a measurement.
{"formula": "Li2MgBr4", "space_group": "Cmmm", "property": "point defect", "of": {"defect": "Br vacancy", "site": ["Br", "4g", 0.2615, 0, 0]}, "method": {"name": "r²SCAN supercell at one k-point, searched from several starting structures in PBEsol, corrected for its size, and set against HSE06's band edges", "program": "VASP 6.6.1, with our DFT code for the band edges and the permittivity, and pydefect 0.10.1 for the correction", "known_error": "Seven anion vacancies' levels were 0.6 eV from measured ones on average; formation energies were 0.5 eV off for Schottky and Frenkel pairs, nearly all in halides, and a like calculation of neutral oxygen vacancies was 0.8 eV off."}, "notes": ["Aligned by the mean electrostatic potential, HSE06's valence-band top lies 0.47 eV below r²SCAN's, and its conduction-band bottom 0.06 eV below r²SCAN's, whose gap is 5.39 eV with the supercell's settings. Unless it is said below, a deep level stays put while those edges move, so its depth changes by that edge's shift.", "The remaining notes are on the crystal's structure and ground state.", "The gap of a halide in r²SCAN is typically 25 to 35% too narrow, by our tests."], "caution": "Some of these results are doubtful; see the notes after them.", "structure": {"cell": {"a": 7.791, "b": 11.025, "c": 3.864}, "sites": [["Li", "4e", 0.25, 0.25, 0], ["Mg", "2c", 0.5, 0, 0.5], ["Br", "4g", 0.2615, 0, 0], ["Br", "4j", 0, 0.2579, 0.5]], "relaxed_in": "r²SCAN", "starting_structure": "a calculated one from the Materials Project"}, "values": {"host_band_gap_eV": 5.8, "stable_charges": [1, 0, -1], "transition_levels": [{"charges": "+1/0", "above_valence_band_eV": 4.48, "below_conduction_band_eV": 1.32}, {"charges": "0/-1", "above_valence_band_eV": 4.59, "below_conduction_band_eV": 1.22}], "formation_energy_with_fermi_level_at_valence_band_top_eV": {"+1": -2.89, "0": 1.59, "-1": 6.17, "-2": 12.37, "-3": 18.53}, "formation_energy_with_fermi_level_in_mid_gap_eV": 0.01, "growth_for_these_energies": {"favours_the_defect": "most", "chemical_potentials_from_elements_at_0_K_eV": {"Br": -2.57}, "in_equilibrium_with": ["elemental Mg", "solid MgBr₂ from the Materials Project"]}, "opposite_growth": {"chemical_potentials_from_elements_at_0_K_eV": {"Br": -1.08}, "in_equilibrium_with": ["Br₂ gas at 1000 K and 1 bar"], "adds_to_formation_energy_eV": 1.49}, "unpaired_electrons": {"+1": 0, "0": 1, "-1": 0}, "capture_of_a_carrier": {"charge_before": 0, "captures": "hole", "zero_phonon_line_eV": 4.48, "relaxation_energy_eV": 1.53, "mean_phonon_energy_meV": 28, "huang_rhys_factor": 54.9, "classical_barrier_to_nonradiative_capture_eV": 1.43, "emission_peak_if_radiative_eV": 2.95, "emission_width_at_300_K_eV": 0.69}}, "ground_state": {"method": "r²SCAN", "program": "our DFT code", "energy_above_hull_meV_per_atom": 2, "magnetic_order": "none"}, "notes_on_the_results": {"notes": ["Charges from +1 to −3 were calculated, in a supercell of 56 atoms whose images lie 11.0 Å apart. There, at one mean-value k-point, away from Γ, VASP relaxed 15 defect structures with PBEsol, and then, with r²SCAN, the best at each charge that the defect held. A relaxation stops, often at its first step in the second functional, once it is predicted to gain under 4 meV more in the first or 8 meV in the second, and that gain is counted. One that runs out of steps may have up to 50 meV left. The size correction (after Kumagai and Oba) uses a static permittivity of 9.3 to 10.4 by axis. Of two sites it is on the one that is lowest at a charge of +1, by 0.03 eV in PBEsol. Its other charges were started only there, and on another site its levels may differ.", "At a charge of +1, its 2 nearest Mg (at first 2.68 Å away) move about 0.35 Å outwards, and its 2 nearest Li (at first 2.76 Å away) move about 0.25 Å outwards. At a charge of 0, with one unpaired electron and 84% of the atoms' spin on two Mg and five Br, its 2 nearest Mg (at first 2.68 Å away) move about 0.1 Å inwards, and its 2 nearest Li (at first 2.76 Å away) move about 0.1 Å outwards. At a charge of −1, its 2 nearest Mg (at first 2.68 Å away) move about 0.6 Å inwards, and its 2 nearest Li (at first 2.76 Å away) move about 0.1 Å inwards.", "At a charge of −3 it or the atoms near it can rearrange, but the best such structure that was found misses being stable by 0.75 eV where it comes nearest: one Mg atom nearby moves 2.5 Å, into the empty site, and then has 3 Li at 2.76 to 2.96 Å and 1 Mg at 2.88 Å.", "These energies put the crystal 2 meV per atom above its competing phases of other formulas, which is within the functional's error, so it is taken as level with them, which narrows the chemical potentials' range or fixes them.", "At a charge of 0 the defect can capture a hole from the valence-band top, which frees 4.48 eV. The atoms then move, by 5.8 amu^½ Å in mass-weighted distance, and give 1.53 eV to phonons, so the emission peaks at 2.95 eV. Of that relaxation, 0.39 eV is the correction for the cell's size, mostly for the ions' polarisation beyond it. The motion and its forces are only those within the cell. By the forces that set off that motion, the phonons' mean energy is 28 meV, and so the Huang–Rhys factor is 55. That makes the band 0.49 eV wide at half its height in the cold, and 0.69 eV at 300 K. The two states' parabolas cross 1.4 eV up, which is the classical barrier to capture without light. Any error in HSE06's gap passes into these energies. Stiff modes rule the phonons' mean energy, so the Huang–Rhys factor is a lower bound. The hole is taken from its band's edge, though by this method it first traps itself in this crystal, by 0.73 eV, which would lower the zero-phonon line by as much. In our tests in GaN, this method's emission peaks were 0.15 to 0.9 eV too low.", "Br₂ is taken as no richer than at 1000 K and 1 bar, and all else is at 0 K. With the Fermi level less than 2.89 eV above the valence-band top its energy is below zero, so it would form until it had pushed the Fermi level back.", "The size correction reaches 1.9 eV, so the energy at a charge of −3 is less sure. The charge 0 is stable by only 0.05 eV, which is within this method's error, so it may not be stable at all. Only the nearest neighbours are listed, so longer bonds may be left out. HSE06 often makes so wide a gap too narrow, by a few tenths of an eV or, in the widest, by over 2 eV, so levels may lie further from one edge or both than is given, and one just inside the true gap may be missed. The edges' error also passes into the formation energies of charged states, and of those with a shallow or localised carrier.", "The remaining notes are on the crystal's structure and ground state.", "Learned potentials relaxed some other structures of this formula and put them higher, and DFT didn't calculate them, so one may still be lower."]}, "run_times": {"this_property": ["Our DFT code, r²SCAN single point (7 atoms, 54 k-points): 5 s on 4 vCPUs (Intel Xeon).", "Our DFT code, HSE06 single point with band energies (7 atoms, 45 k-points, bands at 1 k-point): 10 s on 16 vCPUs (Intel Xeon).", "Our DFT code, r²SCAN single point with band energies (7 atoms, 128 k-points, bands at 4 k-points): 6 s on 4 vCPUs (Intel Xeon).", "Our DFT code, r²SCAN DFPT Γ-point phonons, permittivity and Born charges with their ground state (7 atoms, 54 k-points, further k-points of its own for the field's response): 15 s on 16 vCPUs (AMD EPYC).", "pydefect, finite-size charge corrections, 18 runs: 2 to 3 s each on 4 vCPUs, summing to 39 s.", "Its runs, timed or not, include those on the perfect crystal, and any on an element, but not those behind its hull of competing phases."]}}